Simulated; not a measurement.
{"formula": "CaInPuCl6", "space_group": "P-31c", "property": "relaxed structure and formation energy", "method": {"name": "r²SCAN+U (U = 1 eV on Pu)", "program": "dft", "known_error": "On 18 oxides and halides of Np and Pu in our tests, each left out of the fit of its elements' energies, it missed measured formation enthalpies by 0.04 eV per atom on average, but, partly against estimated enthalpies, it put some halides 0.05 to 0.27 too low."}, "notes": ["A learned potential took the relaxation's first steps, and DFT finished it. No distortion of lower symmetry was looked for, except any that an order of spins or orbitals brings, so the crystal may be unstable against one.", "The values with spin–orbit coupling rest on a further run, with no atom moved and the spins started along c. All the others leave it out.", "The hull is built from a list of measured and predicted phases of these elements, in the same method. Most of those were relaxed by a learned potential and then loosely by DFT, which in a few left the potential's cell as it was.", "The energies of the metals with a U, and of O₂, F₂ and Cl₂, each have a shift that is fitted to measured formation enthalpies.", "The density takes Pu's mass number as 244.", "The formation energy is relative to fcc Ca, tetragonal In, Pu's fitted energy and Cl₂'s fitted energy.", "Our list of phases has no other structure of this formula, so none was compared.", "The moments on plutonium are the spins alone, without the orbital moment, which opposes the spin and is usually as large or larger. The real moments on plutonium, and their order, may be quite different, or they may vanish. With five 5f electrons plutonium's real moment is about 1 μB at most, and with six it is zero, so a larger spin here doesn't mean a larger real moment.", "Plutonium has no stable isotope, so this crystal is radioactive.", "The formation energy isn't corrected for spin–orbit coupling.", "In our tests on NpO₂ and PuO₂, the gap in r²SCAN+U was 0.9 to 1.4 eV too narrow (against the measured gaps in McCleskey et al., J. Appl. Phys. 113, 013515, 2013).", "With spin–orbit coupling a gap in r²SCAN+U is usually too narrow, so it needn't be nearer the real one than the gap without.", "r²SCAN+U can choose the wrong magnetic order, or give one to a crystal that really has none."], "caution": "Some of these results are doubtful; see the notes after them.", "structure": {"cell": {"a": 7.205, "c": 13.233}, "sites": [["Ca", "2c", "1/3", "2/3", 0.25], ["In", "2b", 0, 0, 0], ["Pu", "2d", "2/3", "1/3", 0.25], ["Cl", "12i", 0.0001, 0.3682, 0.6358]], "relaxed_in": "r²SCAN+U (U = 1 eV on Pu)", "before_relaxation": {"source": "a calculated one from the Alexandria database", "space_group": "P-31c", "cell": {"a": 7.237, "c": 13.511}, "sites": [["Ca", "2c", "1/3", "2/3", 0.25], ["In", "2b", 0, 0, 0], ["Pu", "2d", "2/3", "1/3", 0.25], ["Cl", "12i", 0.0026, 0.3679, 0.639]]}}, "values": {"formation_energy_eV_per_atom": -2.191, "energy_above_hull_meV_per_atom": 32, "band_gap_eV": 2.0, "gap_is_direct": false, "least_direct_gap_eV": 2.02, "density_g_per_cm3": 3.41, "volume_Å3_per_atom": 33.05, "magnetic_order": "ferromagnetic", "kind_of_order_is_decided_in_this_method": false, "net_moment_μB_per_formula_unit": 5.0, "band_gap_with_spin_orbit_eV": 1.84, "dimensions_of_bonding": 3, "is_polar": false, "nearest_neighbours_Å": {"Ca–Cl": 2.74, "Pu–Cl": 2.74, "In–Cl": 3.2}, "neighbours": {"Ca": "6 Cl at 2.74 Å [CaCl₆ octahedron, angles 81 to 94°]", "In": "6 Cl at 3.20 Å [InCl₆ octahedron]", "Pu": "6 Cl at 2.74 Å [PuCl₆ octahedron, angles 81 to 94°]", "Cl": "1 Pu at 2.74 Å, 1 Ca at 2.74 Å and 1 In at 3.20 Å"}, "lowest_mixture_of_other_formulas": [{"formula": "In2PuCl5", "space_group": "Pnma", "share_of_atoms": 0.444, "formation_energy_eV_per_atom": -1.728, "structure_is_from": "Alexandria"}, {"formula": "CaCl2", "space_group": "Pbcn", "share_of_atoms": 0.333, "formation_energy_eV_per_atom": -2.724, "structure_is_from": "the Materials Project"}, {"formula": "PuCl3", "space_group": "P6_3/m", "share_of_atoms": 0.222, "formation_energy_eV_per_atom": -2.461, "structure_is_from": "the Materials Project"}], "energy_above_that_mixture_meV_per_atom": 32}, "notes_on_the_results": {"notes": ["Through its 6 Cl, Ca shares edges with 3 Pu, and corners with 6 In. Through its 6 Cl, In shares corners with 6 Ca and 6 Pu. Through its 6 Cl, Pu shares edges with 3 Ca, and corners with 6 In.", "The magnetic order is undecided, since the lowest states are too close to rank with confidence. The spins lie 7.2 Å or more apart and hardly couple, so they would be paramagnetic at all but the lowest temperatures.", "An order of the f orbitals strains the crystal by up to 0.3% and shifts atoms by up to 0.02 Å, which is averaged out in the structure that is given.", "Occupations of the f shells' natural orbitals, out of 1 for each spin, with U = 1 eV on Pu: Pu, majority 1.00, 0.99 × 4, 0.07, 0.06 and minority 0.04 × 2, 0.03, 0.02, 0.01 × 2, 0.00. These 5f orbitals are found without spin–orbit coupling, which would mix them, so the real states are combinations of them.", "The electrons with a U may settle in several states, and this is the lowest that a search found in this cell. The orbitals with a U have less symmetry than the starting structure, and the atoms were free to follow.", "The band gap is indirect, from Γ to M. Both edges of the gap belong to the majority spin. The least direct gap within one spin lies at M."]}, "run_times": {"relaxation_and_ground_state": ["The learned potential PET-OMat, first guess at the structure, which DFT may not use (18 atoms): 11 s on 4 vCPUs (AMD EPYC).", "r²SCAN+U single point, 13 runs (18 atoms, spin-polarised): from 41 s (8 k-points, light settings) to 7.2 min (32 k-points) on 4 vCPUs (Intel Xeon), summing to 34 min.", "r²SCAN+U single point, 9 runs (spin-polarised): from 27 s (36 atoms, 6 k-points, light settings) to 5.7 min (18 atoms, 32 k-points) on 16 vCPUs (Intel Xeon), summing to 12 min.", "r²SCAN+U search for the lowest filling of the orbitals, 3 runs (18 atoms, spin-polarised, light settings): from 37 s (4 k-points) to 10 min (2×2×2 k-mesh) on 4 vCPUs (Intel Xeon), summing to 16 min.", "r²SCAN+U single point, with its SCF unconverged (18 atoms, 32 k-points, spin-polarised): 18 min on 4 vCPUs (Intel Xeon).", "r²SCAN+U relaxation, 5 runs (18 atoms, spin-polarised): from 1.9 min (16 k-points, 4 steps) to 13 min (16 k-points, 11 steps) on 16 vCPUs (Intel Xeon), summing to 26 min.", "r²SCAN+U single point with band energies, 3 runs (18 atoms, spin-polarised): from 42 s (12 k-points, bands at 13 k-points) to 94 s (60 k-points, bands at 57 k-points) on 16 vCPUs (Intel Xeon), summing to 3.8 min.", "r²SCAN+U+SOC single point with band energies, 2 runs (18 atoms, 12 k-points): 6.5 min (bands at 13 k-points) and 43 min (with a search for the band edges over many further k-points) on 16 vCPUs (Intel Xeon).", "Together these used 29 vCPU-hours."]}}